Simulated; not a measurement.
{"formula": "CdSc2S4", "space_group": "Fd-3m", "property": "relaxed structure and ground state", "method": {"name": "vdW-DF3-opt2", "program": "VASP 6.6.1", "in_general": "The crystal is relaxed with density functional theory in VASP, a plane-wave PAW code, using vdW-DF3-opt2, a nonlocal van der Waals functional, with spin. DFT starts from a learned potential's guess (PET-MAD or PET-OMat) where that lies near the starting structure, and from the starting structure too where the guess goes far. A few collinear magnetic orders are tried wherever a moment survives, and the relaxation keeps the starting symmetry unless such an order lowers it. All this is at 0 K, for perfectly ordered crystals, without zero-point energy, spin–orbit coupling or a Hubbard U. VASP gives the energies, forces and stresses, and our own optimiser moves the atoms and the cell, with the stress corrected for the finite cutoff."}, "structure": {"origin_choice": 2, "cell": {"a": 10.724}, "sites": [["Cd", "8a", 0.125, 0.125, 0.125], ["Sc", "16d", 0.5, 0.5, 0.5], ["S", "32e", 0.2604, 0.2604, 0.2604]], "relaxed_in": "vdW-DF3-opt2", "starting_structure": "a calculated one from the Materials Project", "before_relaxation": {"space_group": "Fd-3m", "origin_choice": 2, "cell": {"a": 10.79}, "sites": [["Cd", "8a", 0.125, 0.125, 0.125], ["Sc", "16d", 0.5, 0.5, 0.5], ["S", "32e", 0.2603, 0.2603, 0.2603]]}}, "values": {"volume_Å3_per_atom": 22.02, "density_g_per_cm3": 3.56, "formation_energy_eV_per_atom": -1.659, "band_gap_eV": 0.86, "least_direct_gap_eV": 0.86, "magnetic_order": "none"}, "notes_on_the_results": {"notes": ["Relaxed CdSc₂S₄: space group Fd-3m, 14 atoms in the primitive cell, 22.02 Å³ per atom, 3.56 g/cm³", "Neighbours: Cd has 4 S at 2.51 Å [CdS₄ tetrahedron]. Sc has 6 S at 2.57 Å [ScS₆ octahedron, angles 85 to 95°]. S has 1 Cd at 2.51 Å and 3 Sc at 2.57 Å. The shortest Sc–Sc distance is 3.79 Å.", "Formation energy: −1.659 eV per atom, from hcp Cd (space group P6_3/mmc), hcp Sc (space group P6_3/mmc) and orthorhombic S₈ (space group Fddd).", "Magnetism: no moments survive from a start with parallel spins.", "Band gap (vdW-DF3-opt2): 0.86 eV, direct, at Γ."]}, "run_times": {"this_calculation": ["VASP, vdW-DF3-opt2 single point, 2 runs (14 atoms): 68 s (16 k-points, spin-polarised, light settings) and 69 s (4×4×4 k-mesh) on 16 vCPUs.", "The learned potential PET-OMat, finite-difference Hessian to precondition DFT's relaxation (14 atoms): 18 s on 4 vCPUs (AMD EPYC).", "VASP, vdW-DF3-opt2 relaxation (14 atoms, 3×3×3 k-mesh, 3 steps): 2.4 min on 16 vCPUs (Intel Xeon).", "VASP, vdW-DF3-opt2 single point with band energies (14 atoms, 4×4×4 k-mesh, bands at 34 k-points): 2.2 min on 16 vCPUs (AMD EPYC).", "Together these used 1.8 vCPU-hours."]}}